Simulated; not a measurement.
{"title": "The residual resistivity of CuAl2 (θ phase) with Sb on sites of Al, 11.9 for each 100 of all its sites, which is 18% of its Al sites", "composition, at.%": {"Cu": 33.3, "Al": 54.8, "Sb": 11.9}, "the perfect crystal": "CuAl2 (θ phase), I4/mcm (140)", "series": ["The residual resistivity of CuAl2 (θ phase) with Sb on sites of Al", "The residual resistivity of CuAl2 (θ phase) with defects, about 12 for each 100 of all the crystal's sites", "The residual resistivity of aluminides with Sb on sites of Al, about 12 for each 100 of all the crystal's sites"], "method": "The Kubo–Greenwood formula, summed by our own script on the levels and velocities of plane-wave PAW DFT in VASP 6.6.1, in r²SCAN, PBEsol and LDA, all on structures that PBEsol relaxed at 400 eV on 2×2×2 k-points. Each method has one self-consistent run on each cell, on 8 other inequivalent k-points, at 400 eV, with a Gaussian smearing of 0.1 eV and the PBE PAW datasets Al, Cu and Sb. The runs have no spin, and no moments were tried. A periodic cell conducts perfectly by itself, so each one's conductivity, as a mean over directions, was summed with an added scattering rate η of 0.1 to 0.5 eV (a Lorentzian's half width), and fitted to 1/(ρ + aη) + cη. The result is the cells' mean ρ, and the extrapolation is our own. The atoms are at rest, so it leaves out phonons, as well as grain boundaries, surfaces, spin–orbit coupling and localisation beyond the cell.", "structures found by": "Three supercells of different shapes each had 70 Cu and 140 Al sites. In each, 25 random Al atoms were replaced by Sb. Each cell was shaken and relaxed on the learned potential PET-MAD, and PBEsol then relaxed its atoms and its cell. The disorder is frozen in, and wasn't annealed. We didn't calculate whether the crystal would hold so much, or would hold it in this form, so a real film may instead have other defects, clusters or a second phase.", "our tests": "We compared about 680 of our results with about 3 defects for each 100 sites, in PBEsol, with the dilute limit by another method and program, which they needn't match exactly. In hosts with ample carriers, about 530 defects with no spin gave a median of 0.99 times that limit, with four fifths between 0.78 and 1.22 times, and all between 0.3 and 2.5. Another 70 weak scatterers, whose limit is under 5 µΩ·cm, gave 0.8 to 2.3 times, and 34 that were run with spin 0.2 to 1.9. In semimetals and other hosts with few carriers, 46 gave 0.1 to 3.3 times. That leaves out the cases that we call unresolved and ten whose guests lay in another place, and no larger amount was compared. The functionals share these errors, so their spread is no bound on them.", "lab check": "This method narrowly passed its lab check on crystals. r²SCAN (or PBEsol, for three with moments) was off by a factor of 1.32 on average, where our limit for passing is 1.35, against the measured residual resistivities of 21 crystals with 2 to 26% of vacancies or solutes. It gave 0.6 to 1.3 times the measured value, but 3.5 times for one nitride whose perfect crystal is unstable. It put in the right order all ten pairs that differ only in amount, and whose measured values differ by over 20%. None had interstitials or exchanged atoms, and none was of NiAl, TiN, Ru, Mo, Rh or Ir.", "doubts": ["Some of these results are doubtful; see the notes after them."], "results": {"r²SCAN": {"the residual resistivity, in µΩ·cm": 26.6, "the same from each cell alone, µΩ·cm": [25.7, 29.6, 24.5], "the same from η of 0.2 to 0.6 eV, µΩ·cm": 28.2, "the same for the perfect crystal, which should give zero, µΩ·cm": 0.8, "states at the Fermi level, per eV and atom": 0.26, "the perfect crystal's states there": 0.29}, "PBEsol": {"the residual resistivity, in µΩ·cm": 25.3, "the same from each cell alone, µΩ·cm": [24.6, 27.7, 23.6], "the same from η of 0.2 to 0.6 eV, µΩ·cm": 26.8, "the same for the perfect crystal, which should give zero, µΩ·cm": 0.7, "states at the Fermi level, per eV and atom": 0.28, "the perfect crystal's states there": 0.31}, "LDA": {"the residual resistivity, in µΩ·cm": 25.3, "the same from each cell alone, µΩ·cm": [24.6, 27.5, 23.9], "the same from η of 0.2 to 0.6 eV, µΩ·cm": 26.9, "the same for the perfect crystal, which should give zero, µΩ·cm": 0.7, "states at the Fermi level, per eV and atom": 0.28, "the perfect crystal's states there": 0.31}}, "the methods' range, as % of their mean": 5, "the resistivity over the number of defects for each 100 of all the sites, µΩ·cm": {"r²SCAN": 2.2, "PBEsol": 2.1, "LDA": 2.1}, "each element's rough share of the states at the Fermi level within the atoms' spheres, in r²SCAN, %": {"Cu": 49, "Al": 34, "Sb": 17}, "the relaxed cells, in PBEsol": {"density, g/cm³": 5.38, "the perfect crystal's density, g/cm³": 4.49, "swelling over the perfect crystal with as many sites, % by volume (unsure by 0.5 points or more)": 7.6, "the largest principal strain of any cell against the perfect crystal, at equal volumes, % (unsure by up to 2 points)": 1.5, "rms move of the atoms from their sites, Å": 0.13, "shortest and typical distance from an atom of the first element to the nearest of the second, Å": {"Sb–Sb": [2.88, 3.26], "Sb–Cu": [2.55, 2.64], "Sb–Al": [2.69, 2.83], "Cu–Cu": [2.42, 2.48], "Cu–Al": [2.45, 2.53], "Al–Al": [2.6, 2.75]}}, "the first cell": {"vectors, Å": [[-12.198, -6.11, 5.038], [-6.107, 12.22, -5.056], [-3.045, -9.11, -12.517]], "atoms, Å": [["Al", -17.3, -1.96, -9.97], ["Al", -16.38, -7.2, -7.47], ["Al", -16.28, -5.09, -9.94], ["Al", -17.32, -4.06, -7.45], ["Al", -14.11, 1.18, -12.51], ["Al", -13.33, -4.17, -9.95], ["Al", -13.14, -2.02, -12.65], ["Al", -14.33, -0.88, -9.94], ["Al", -10.16, -0.93, -12.55], ["Al", -10.24, 1.03, -15.02], ["Al", -11.25, 2.07, -12.49], ["Al", -13.19, -10.06, -4.91], ["Al", -13.25, -8.08, -7.42], ["Al", -14.25, -7.11, -4.88], ["Al", -10.06, -7.0, -7.46], ["Al", -10.12, -5.12, -10.04], ["Al", -11.13, -4.09, -7.52], ["Al", -8.22, 0.96, -12.44], ["Al", -7.05, -3.95, -10.0], ["Al", -7.04, -2.06, -12.46], ["Al", -8.12, -0.95, -10.13], ["Al", -8.15, -5.1, -7.51], ["Al", -13.22, 2.12, -10.02], ["Al", -7.12, -8.13, -7.4], ["Al", -8.14, -7.08, -4.96], ["Al", -5.1, -2.04, -10.0], ["Al", -4.02, -4.99, -9.99], ["Al", -5.13, -3.94, -7.51], ["Al", -11.19, -8.14, -4.89], ["Al", -16.17, -0.86, -7.58], ["Al", -16.19, 1.05, -9.9], ["Al", -17.28, 2.16, -7.58], ["Al", -14.26, 1.1, -7.59], ["Al", -13.19, -2.03, -7.57], ["Al", -11.31, 4.02, -9.97], ["Al", -10.16, 1.07, -10.11], ["Al", -11.25, 2.19, -7.64], ["Al", -14.11, -11.01, -2.51], ["Al", -7.15, 2.05, -10.03], ["Al", -8.2, 5.16, -9.93], ["Al", -10.08, -7.06, -2.48], ["Al", -10.0, -5.18, -4.98], ["Al", -11.15, -4.08, -2.42], ["Al", -8.07, 1.14, -7.54], ["Al", -7.05, -4.03, -4.99], ["Al", -7.01, -2.08, -7.54], ["Al", -8.06, -1.04, -5.07], ["Al", -17.38, -2.06, -4.99], ["Al", -4.05, -1.0, -7.53], ["Al", -16.25, -5.19, -4.96], ["Al", -5.14, -2.08, -5.06], ["Al", -10.14, 5.18, -7.65], ["Al", -4.1, -5.06, -4.95], ["Al", -5.12, -4.08, -2.57], ["Al", -14.28, -5.22, -2.38], ["Al", -13.17, -8.14, -2.5], ["Al", -2.07, -0.95, -5.06], ["Al", -11.13, -8.09, -0.03], ["Al", -16.14, -0.84, -2.47], ["Al", -16.26, 1.1, -5.05], ["Al", -17.27, 2.04, -2.54], ["Al", -8.16, -5.13, -2.54], ["Al", -13.27, 2.09, -5.03], ["Al", -13.23, 4.1, -7.6], ["Al", -14.34, 5.18, -5.1], ["Al", -14.22, 1.07, -2.46], ["Al", -13.15, -4.06, 0.01], ["Al", -13.13, -2.07, -2.33], ["Al", -14.22, -0.98, 0.03], ["Al", -10.25, -1.13, -2.36], ["Al", -10.1, 1.03, -5.09], ["Al", -11.3, 2.1, -2.53], ["Al", -8.22, 7.08, -7.54], ["Al", -7.15, 2.0, -5.05], ["Al", -7.21, 4.18, -7.56], ["Al", -8.22, 5.22, -5.08], ["Al", -11.26, -2.13, 0.01], ["Al", -16.25, 5.17, -2.67], ["Al", -10.14, -5.12, -0.01], ["Al", -11.22, -4.09, 2.4], ["Al", -7.2, -4.16, -0.04], ["Al", -7.04, -2.15, -2.63], ["Al", -8.21, -1.0, -0.02], ["Al", -4.01, -0.98, -2.65], ["Al", -3.96, 0.91, -5.06], ["Al", -4.95, 1.93, -2.58], ["Al", -2.08, 0.92, -2.68], ["Al", -7.27, 8.06, -5.09], ["Al", -1.02, -2.04, -2.55], ["Al", -2.05, -1.06, -0.06], ["Al", -14.33, 7.07, -2.66], ["Al", -13.27, 1.93, 0.03], ["Al", -13.25, 4.06, -2.63], ["Al", -10.13, 5.2, -2.57], ["Al", -10.13, 7.09, -5.09], ["Al", -11.15, 8.12, -2.59], ["Al", -10.15, 0.95, 0.01], ["Al", -14.29, -7.07, -9.99], ["Al", -8.24, 7.11, -2.51], ["Al", -7.08, 2.1, 0.12], ["Al", -11.19, -4.03, -12.53], ["Al", -3.9, 5.19, -2.43], ["Al", -16.13, 0.93, -0.07], ["Al", -11.12, -8.03, -9.99], ["Al", -10.08, -11.27, -10.06], ["Al", -8.15, -5.04, -12.44], ["Al", -7.23, -10.27, -9.96], ["Al", -8.25, -6.98, -9.9], ["Al", -17.25, -8.13, -9.98], ["Al", -13.21, -2.04, 2.46], ["Al", -5.13, -3.93, -12.5], ["Al", -14.22, -11.09, -7.42], ["Al", -19.23, -3.94, -9.97], ["Al", -19.38, -1.92, -12.57], ["Al", -14.25, -13.11, -5.0], ["Cu", -18.28, -6.03, -8.71], ["Cu", -6.1, 0.05, -11.28], ["Cu", -15.18, -2.96, -11.21], ["Cu", -15.3, -2.97, -8.75], ["Cu", -12.21, 0.03, -13.79], ["Cu", -12.25, 0.07, -11.3], ["Cu", -15.23, -9.1, -6.21], ["Cu", -15.26, -9.12, -3.71], ["Cu", -12.16, -6.13, -8.73], ["Cu", -12.1, -6.14, -6.2], ["Cu", -9.12, -3.02, -11.28], ["Cu", -9.09, -3.09, -8.8], ["Cu", -9.11, -9.09, -6.19], ["Cu", -15.25, 3.12, -8.78], ["Cu", -6.15, -5.99, -8.74], ["Cu", -6.16, -6.05, -6.23], ["Cu", -18.27, 0.13, -8.79], ["Cu", -18.2, 0.04, -6.27], ["Cu", -15.39, -3.0, -6.24], ["Cu", -15.25, -2.99, -3.69], ["Cu", -12.26, 0.09, -8.82], ["Cu", -12.19, 0.21, -6.35], ["Cu", -9.21, 3.06, -11.27], ["Cu", -9.17, 3.08, -8.8], ["Cu", -12.13, -6.14, -3.68], ["Cu", -12.18, -6.12, -1.23], ["Cu", -9.03, -3.11, -6.3], ["Cu", -9.08, -3.1, -3.73], ["Cu", -6.15, -0.05, -8.8], ["Cu", -6.1, -0.02, -6.28], ["Cu", -6.1, -6.11, -3.76], ["Cu", -12.23, 6.18, -6.35], ["Cu", -3.08, -3.0, -6.27], ["Cu", -3.12, -3.02, -3.78], ["Cu", -6.03, 6.05, -8.78], ["Cu", -6.12, 6.2, -6.31], ["Cu", -15.25, 3.09, -6.29], ["Cu", -15.28, 3.09, -3.79], ["Cu", -15.13, -3.06, -1.23], ["Cu", -2.99, 3.02, -3.77], ["Cu", -12.17, 0.12, -3.72], ["Cu", -12.18, 0.02, -1.23], ["Cu", -9.08, 3.08, -6.3], ["Cu", -9.17, 3.11, -3.79], ["Cu", -12.22, -6.14, 1.22], ["Cu", -12.23, -6.1, 3.7], ["Cu", -9.12, -3.06, -1.25], ["Cu", -9.11, -3.1, 1.23], ["Cu", -6.03, 0.0, -3.82], ["Cu", -6.16, -0.02, -1.31], ["Cu", -9.13, 9.15, -6.38], ["Cu", -9.11, 9.16, -3.8], ["Cu", -15.23, 3.05, -1.29], ["Cu", -18.24, -6.11, -11.23], ["Cu", -12.25, 6.17, -3.81], ["Cu", -12.19, 6.13, -1.36], ["Cu", -12.23, 0.02, 1.26], ["Cu", -15.27, -9.12, -8.71], ["Cu", -9.19, 3.01, -1.26], ["Cu", -12.19, -6.09, -11.25], ["Cu", -6.15, 6.18, -3.79], ["Cu", -9.14, -3.01, -13.73], ["Cu", -12.26, -12.24, -8.78], ["Cu", -12.25, -12.17, -6.21], ["Cu", -9.25, -9.13, -11.23], ["Cu", -9.1, -9.1, -8.75], ["Cu", -3.09, 3.14, -1.29], ["Cu", -6.11, -5.94, -11.23], ["Cu", -9.12, 3.09, -16.28], ["Cu", -9.15, 2.94, -13.8], ["Sb", -5.26, -8.27, -9.84], ["Sb", -14.38, -5.21, -7.46], ["Sb", -11.42, -2.2, -10.19], ["Sb", -3.92, -6.85, -7.31], ["Sb", -13.08, -4.0, -4.82], ["Sb", -14.33, -0.84, -5.01], ["Sb", -9.94, -0.78, -7.79], ["Sb", -19.2, -2.07, -7.51], ["Sb", -11.01, -1.9, -5.04], ["Sb", -5.19, 2.14, -7.61], ["Sb", -19.23, 2.14, -4.97], ["Sb", -11.3, 4.02, -5.11], ["Sb", -8.31, 0.82, -2.57], ["Sb", -5.11, 4.06, -5.03], ["Sb", -17.41, -3.89, -12.51], ["Sb", -5.22, -2.2, -0.08], ["Sb", -14.33, -5.15, -12.54], ["Sb", -13.12, -10.03, -10.08], ["Sb", -6.98, 3.95, -2.43], ["Sb", -17.46, 3.95, -0.14], ["Sb", -8.22, -0.89, -14.97], ["Sb", -16.1, -0.82, -12.55], ["Sb", -11.24, -9.98, -7.4], ["Sb", -4.05, 0.97, -0.01], ["Sb", -3.95, -6.93, -12.66]]}, "notes_on_the_results": {"doubts": ["A relaxation stopped early, with forces of up to 0.14 eV/Å and pressures of up to 0.2 GPa."]}, "run_times": ["relaxations with the learned potential PET-MAD, and not DFT, 4 runs (210 atoms): 43 to 95 s each on 4 vCPUs (AMD EPYC).", "PBEsol relaxation, in VASP, 11 runs (210 atoms): 405 to 8,341 s each on 32 vCPUs (AMD EPYC, Intel Xeon).", "r²SCAN single point with optical matrix elements, in VASP, 6 runs (210 atoms): 1,344 to 2,879 s each on 32 vCPUs (AMD EPYC, Intel Xeon).", "PBEsol single point with optical matrix elements, in VASP, 6 runs (210 atoms): 1,406 to 4,636 s each on 32 vCPUs (AMD EPYC, Intel Xeon).", "LDA single point with optical matrix elements, in VASP, 6 runs (210 atoms): 1,351 to 3,591 s each on 32 vCPUs (AMD EPYC)."]}